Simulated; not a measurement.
{"formula": "Ba2YSb2", "space_group": "Ibam", "property": "magnetic ground state among collinear orders", "method": {"name": "r²SCAN+rVV10", "program": "dft", "known_error": "On metals with no moment on V to Ni or in an f shell in our tests, it told rightly whether a magnet has a net moment or is an antiferromagnet in 4 of 7, gave moments to 7 of 18 that have no magnetic order, and made weak magnets' moments several times too large. Its competing phases and elements may have used any of our builds. Put on one zero, their energies agreed within 0.13 meV per atom in nine of ten, but about one magnetic run in fifty ended in another state."}, "notes": ["The moments are spins alone, and a site's is that within a sphere whose radius is about 0.4 of its atom's shortest bond.", "The values with spin–orbit coupling rest on a further run, with no atom moved and the spins started along c. All the others leave it out.", "r²SCAN+rVV10 can give a metal moments that are too large, or that the real one lacks, and can choose the wrong order."], "caution": "Some of these results are doubtful; see the notes after them.", "structure": {"cell": {"a": 8.214, "b": 14.021, "c": 7.085}, "sites": [["Ba", "8j", 0.1573, 0.354, 0], ["Y", "4a", 0, 0, 0.25], ["Sb", "8j", 0.2351, 0.1108, 0]], "relaxed_in": "r²SCAN+rVV10", "starting_structure": "a calculated one from the Alexandria database"}, "values": {"magnetic_order": "antiferromagnetic", "kind_of_order_is_decided_in_this_method": false, "net_moment_μB_per_formula_unit": 0.0, "site_moments_μB": {"Ba": [0.04, -0.04], "Y": [0.29, -0.29]}, "with_spin_orbit": {"sizes_of_spin_moments_μB": {"Y": 0.29}}, "without_it_on_the_same_k_points": {"sizes_of_spin_moments_μB": {"Y": 0.29}}, "list_of_orders": [{"order": "the ground state's order (spins opposed in none of the Y–Y pairs at 3.54 Å and all at 8.12 Å)", "energy_meV_per_magnetic_atom": -1.0}, {"order": "parallel spins", "energy_meV_per_magnetic_atom": 0}, {"order": "spins opposed in none of the Y–Y pairs at 3.54 Å and half at 8.12 Å", "energy_meV_per_magnetic_atom": 9.5}, {"order": "spins opposed in half of the Y–Y pairs at 3.54 Å and half at 8.12 Å (0.2 μB on Y)", "energy_meV_per_magnetic_atom": 31}]}, "ground_state": {"method": "r²SCAN+rVV10", "program": "dft", "energy_above_hull_meV_per_atom": 113}, "notes_on_the_results": {"notes": ["By their coarse meshes of k-points, the list's energies can be several meV off.", "The magnetic order is undecided, since the lowest states are too close to rank with confidence. One of them has a net moment of 0.8 μB per formula unit, and the values are for another. Spins are parallel out to 7.08 Å, and opposed in all of the Y–Y pairs at 8.12 Å and in none at 8.21 Å. The spins form alternating (010) layers, 7.0 Å apart.", "This is the lowest state found from nine collinear starts. The list's distances and energies, per Y, are from rougher runs with fewer k-points, on the structure relaxed from parallel spins. With the two compared states relaxed and with the full k-points, this state lies 0.9 meV per Y below parallel spins. The list leaves out further states, from +32 up."]}}